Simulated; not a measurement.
{"step": "Al(N(CH3)2)2* + TaI5* → Al(N(CH3)2)2I* + TaI4*", "face": "Al₃Ta(110)", "about": "Part of a network of reactions for the thermal atomic layer deposition of Al3Ta on itself. The slab was cut from the crystal at rev-vdW-DF2's lattice (a = 3.846, c = 8.550 Å), and is 8.1 Å thick, with its lowest 57% of atoms held and Al outermost. In rev-vdW-DF2 it had the lowest surface energy of 23 endings of 9 low-index faces that aren't polar, each in its smallest cell, at chemical potentials midway between those of the film's equilibria with its two neighbouring solids. In rev-vdW-DF2's tests of this slab with Cl, CO and an adatom, a finer k-mesh than the energies' moved an energy of adsorption by up to 0.01 eV (0.7%), a wider cell (where the site was the same) by 0.01 eV (0.6%), and more held layers by 0.04 eV (2.3%), where the percentages are of those energies' mean size.", "method": "Plane-wave PAW DFT in our DFT code. rev-vdW-DF2 made the structures and vibrations, from starts that learned potentials proposed, and r²SCAN+rVV10, optB88-vdW and RPBE are single points on those structures. optB88-vdW is close kin to rev-vdW-DF2, so their agreement shows little, and RPBE has no dispersion, so it binds large fragments too weakly. A star marks what is adsorbed. Each fragment is alone in its cell on a clean face, where a film that grows is crowded and rough. Energies are electronic, with no zero-point energy unless they say so. The slab is Al88Ta24, with its lowest 64 atoms held, in a cell of 1.86 nm² by 27.5 Å, with a dipole correction. Its k-mesh is 2×2 shifted for structures and 3×3 shifted for energies, which are extrapolated from a Gaussian smearing of 0.2 eV. Each energy had a search for lower electronic states. rev-vdW-DF2's also tested for a magnet, and the other methods have spin only where it found one. Wavenumbers are with the slab held still, so by the reduced mass the stretch of a bond to one of its atoms is too low, by up to about half where that atom is much the lighter. Reactants and products are each at their lowest found, and apart, from runs that aren't among those timed here. For a metal complex that any cycle doses, a whole silane, H2, O2, O3 and N2O, that is only among the forms in which it lands from the gas. Atoms count as bonded within 1.22 times the sum of their covalent radii plus 0.1 Å, and hollows of different stacking aren't told apart.", "search": "The learned potential PET-MAD began 18 scans and 40 guesses with the bonds half made, and refined the lowest, which it also tried at 24 other places. Another learned potential climbed from 32 copies of the lowest tops. DFT tried 4 of the lowest paths, and a lower one may exist. Moves between sites and conformers are taken to be faster than the step. One calculator jumped between all these structures, which is the likely cause of any warning on its trajectory's energy.", "known_errors": ["Against 15 barriers of small molecules on Ru, Rh, Ir and NiAl, derived from measurements (three are those of functionals that match molecular beams, one of them RPBE), the mean absolute error was 0.41 eV (46% of the mean size) in rev-vdW-DF2, 0.50 (55%) in r²SCAN+rVV10, 0.35 (39%) in optB88-vdW and 0.16 (18%) in RPBE. On average rev-vdW-DF2 put the 7 from the gas 0.56 eV (77%) too low, the 5 splittings on the surface 0.29 eV (31%) too low and the 3 recombinations 0.28 eV (22%) too high. In rev-vdW-DF2, 29 differences between them of over 0.2 eV (0.87 on average) were 58% off, and 86% had the right sign. So rev-vdW-DF2 missed our pass mark (0.2 eV and 25%, with differences under 50% off and 85% right in sign). RPBE met it. Trends between faces are barely tested. No measured case had a halogen, a precursor or a large ligand, or was on Mo or a silicide.", "In all 26 whole reactions that were checked against tabulated enthalpies (of metal halides, carbonyls and RuO₄), all four methods put the way from the gaseous precursor to the film too far uphill, by a mean 1.6 to 1.9 eV a molecule (47% to 57% of the mean size). Their spread doesn't show this error, and how it's shared among the steps is unknown.", "A random 162 steps were searched again on PET-MAD alone, about three times as hard and from another seed. In rev-vdW-DF2 its top was over 0.1 eV lower (about 14% of a typical barrier) in 24, and that much higher in 11. Only 10 of the lower ones were converged saddles that lead to the products, and those were at most 0.5 eV lower.", "As a test of the program alone, VASP made r²SCAN+rVV10 single points on the same structures for 1099 steps of smaller fragments without spin. Its barriers differed from our DFT code's by a mean 0.004 eV (0.6% of their mean size), and by at most 0.03."], "outcome": "The top is a saddle that was converged on DFT's forces, with a negative curvature along its mode. DFT relaxations from its two sides gave the structures before and after it. Those could stop at 0.05 eV/Å, so either may be a shelf and no true minimum.", "reaction_energy_eV": {"rev-vdW-DF2": -1.83, "r²SCAN+rVV10": -1.79, "optB88-vdW": -1.83, "RPBE": -1.54, "range": "0.29 eV, 17% of their mean size (0.04 eV without RPBE)", "signs": "agree"}, "rates": {"about": "By transition-state theory, at kT/h over the highest in free energy of the top and the two sides, with no tunnelling, diffusion or count of equivalent paths. Where two fragments meet, a constant is per site, and is to be multiplied by both coverages. The adsorbate's atoms vibrate harmonically on a rigid slab, with imaginary modes and those under 50 cm⁻¹ raised to that, which understates the entropy of what is loosely bound.", "°C": [200, 300, 400], "forward": {"rev-vdW-DF2_zero_point_change_to_the_top_eV": 0.01, "rev-vdW-DF2_prefactor_over_the_top_at_300_°C_per_s": "1.1e+12", "log10_rate_constant_per_s": {"rev-vdW-DF2": [11.9, 12.0, 12.0], "r²SCAN+rVV10": [10.3, 10.6, 10.8], "optB88-vdW": [13.0, 13.0, 12.9], "RPBE": [9.3, 9.8, 10.1], "range": [3.7, 3.2, 2.8], "range_without_RPBE": [2.7, 2.4, 2.1]}}, "backward": {"rev-vdW-DF2_zero_point_change_to_the_top_eV": -0.02, "rev-vdW-DF2_prefactor_over_the_top_at_300_°C_per_s": "4.7e+12", "log10_rate_constant_per_s": {"rev-vdW-DF2": [-6.6, -3.2, -0.8], "r²SCAN+rVV10": [-7.8, -4.2, -1.7], "optB88-vdW": [-5.6, -2.2, 0.1], "RPBE": [-6.1, -2.8, -0.5], "range": [2.2, 2.0, 1.8], "range_without_RPBE": [2.2, 2.0, 1.8]}}}, "in_rev-vdW-DF2": {"apart": {"Al(N(CH3)2)2*": "Al to 4 Al and 1 Ta; N to 1 Al (×2)", "TaI5*": "Ta to 3 Al and 1 Ta; I to 2 Al (×2); I to 1 Al (×2)", "Al(N(CH3)2)2I*": "Al to 4 Al and 1 Ta; N to 1 Al (×2)", "TaI4*": "Ta to 4 Al and 1 Ta; I to 2 Al (×2); I to 1 Al (×2)"}, "along_the_path": {"before": {"eV_against_the_top_on_the_structures_mesh": -0.09, "parting_Ta20–I24_Å": 3.04, "forming_Al1–I24_Å": 4.81, "bonded": "Al to 4 Al and 1 Ta; N to 1 Al (×2); Ta to 2 Al; I to 2 Al (×2); I to 1 Al"}, "top": {"eV_against_the_top_on_the_structures_mesh": 0.0, "parting_Ta20–I24_Å": 3.78, "forming_Al1–I24_Å": 3.65, "bonded": "Al to 4 Al and 1 Ta; N to 1 Al (×2); Ta to 2 Al; I to 2 Al (×3)"}, "after": {"eV_against_the_top_on_the_structures_mesh": -0.13, "parting_Ta20–I24_Å": 4.64, "forming_Al1–I24_Å": 2.77, "bonded": "Al to 3 Al and 1 Ta; N to 1 Al (×2); Ta to 2 Al; I to 2 Al (×2); I to 1 Al"}}, "at_the_top": {"bonds_to_the_slab_Å": {"Al1–Ta(s)": [2.62], "Al1–Al(s)": [2.8, 2.8, 2.85, 3.06], "N6–Al(s)": [2.14], "N15–Al(s)": [2.11], "Ta20–Al(s)": [2.69, 2.7], "I21–Al(s)": [2.96, 3.08], "I23–Al(s)": [3.0, 3.1], "I24–Al(s)": [2.86, 2.92]}, "own_bonds_Å": {"Al1–N6": 1.95, "C2–N6": 1.48, "N6–C7": 1.48, "Al1–N15": 1.96, "C11–N15": 1.48, "N15–C16": 1.48, "Ta20–I21": 2.86, "Ta20–I22": 2.79, "Ta20–I23": 2.87, "Ta20–I25": 2.68}, "bader_charge_e": "not given, as its basins were doubtful", "work_function_eV": {"clean": 4.01, "with_it": 4.34}, "d_band_centre_of_the_bonded_atoms_when_clean_eV": 0.47, "largest_move_of_a_slab_atom_Å": 0.25, "wavenumbers_cm-1": "29i 22 27 31 35 40 53 55 62 74 76 83 90 93 101 105 108 116 121 140 146 161 161 172 182 190 199 230 248 261 267 283 298 351 371 404 424 500 538 877 883 1008 1012 1069 1073 1083 1084 1131 1134 1197 1200 1380 1384 1406 1410 1412 1413 1431 1432 1435 1438 1451 1454 2885 2888 2903 2907 2946 2947 2960 2961 2965 2966 3006 3051", "structure_Å": "Al1 0.00 0.00 1.35; C2 0.53 2.32 3.22; H3 0.25 3.37 3.39; H4 0.42 1.78 4.18; H5 1.58 2.30 2.92; N6 -0.34 1.74 2.17; C7 -1.75 1.89 2.63; H8 -1.99 2.96 2.78; H9 -1.90 1.37 3.59; H10 -2.45 1.48 1.88; C11 -1.47 -1.90 2.95; H12 -1.76 -2.97 3.05; H13 -1.35 -1.47 3.95; H14 -2.31 -1.38 2.45; N15 -0.22 -1.77 2.16; C16 0.86 -2.44 2.91; H17 1.81 -2.39 2.35; H18 1.02 -1.96 3.89; H19 0.60 -3.50 3.08; Ta20 5.76 3.14 2.36; I21 3.42 4.74 2.72; I22 5.28 2.55 5.05; I23 7.70 1.05 2.68; I24 3.45 0.15 2.56; I25 7.47 5.16 2.77; Ta(s) -0.13 0.04 -1.26; Al(s) -0.39 -2.51 0.18; Al(s) 0.03 2.57 0.23; Al(s) 2.32 0.92 -0.03; Al(s) -2.57 -0.78 -0.10; Al(s) 4.93 4.29 0.07; Al(s) 7.07 2.60 0.07; Al(s) 2.74 5.93 0.10; Al(s) 9.16 0.88 0.06; Al(s) 4.43 -0.81 0.04"}}, "notes": ["Whatever has over nine atoms other than H is in a wider cell than the rest. Each energy is taken against its own cell's clean slab.", "In optB88-vdW the top lies below the reactants or the products, so the barrier is only the rise to the higher of those."], "run_times": ["a search for a fragment's poses with the learned potential PET-MAD (131 atoms): 1,798 s on 16 vCPUs (Intel Xeon).", "a search for a step's saddles with the learned potential PET-MAD (137 atoms): 4,015 s on 16 vCPUs (AMD EPYC).", "rev-vdW-DF2 search for a saddle and its ends in our DFT code, with the learned potential PET-MAD choosing the steps, 2 runs (137 atoms): 823 to 5,848 s each on 16 vCPUs (AMD EPYC, Intel Xeon).", "rev-vdW-DF2 relaxation of a slab in our DFT code (112 atoms): 74 s on 16 vCPUs (AMD EPYC).", "rev-vdW-DF2 single point on a slab in our DFT code, with a search for lower electronic states, 2 runs (112 atoms): 42 to 577 s each on 16 vCPUs (AMD EPYC).", "r²SCAN+rVV10 single point on a slab in our DFT code, with a search for lower electronic states, 2 runs (112 to 137 atoms): 257 to 584 s each on 16 vCPUs (AMD EPYC).", "optB88-vdW single point on a slab in our DFT code, with a search for lower electronic states, 2 runs (112 to 137 atoms): 103 to 133 s each on 16 vCPUs (AMD EPYC).", "RPBE single point on a slab in our DFT code, with a search for lower electronic states, 2 runs (112 to 137 atoms): 89 to 119 s each on 16 vCPUs (Intel Xeon).", "searches for saddles and their ends with a learned potential, and not DFT (137 atoms): 36 s on one shared H100.", "a run of our DFT code that needed more memory (137 atoms): 362 s on 16 vCPUs (AMD EPYC).", "rev-vdW-DF2 single point on a slab in our DFT code, with a search for lower electronic states (137 atoms): 337 s on 32 vCPUs (Intel Xeon).", "rev-vdW-DF2 force constants of an adsorbate by finite differences in our DFT code, 5 runs (137 atoms): 700 to 3,574 s each on 16 vCPUs (AMD EPYC, Intel Xeon)."]}